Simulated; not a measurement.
{"formula": "CoPd9Zn2", "space_group": "P4/mmm", "property": "Bader charges", "method": {"name": "r²SCAN, with Bader's analysis of the density", "program": "our DFT code", "known_error": "In our tests on over 100 crystals, our DFT code's and VASP's mean charges of an element differed by 0.01 e in the median, and by about 0.3 e at most, in perchlorates, where our DFT code's match a calculation with all the electrons."}, "notes": ["A Bader charge is not an oxidation state: in a salt it's usually smaller, and in an alloy it also counts how the atoms share the space.", "Our own script averages the atoms' charges, and gives any maximum of the density on a bond between two like atoms of a non-metal or metalloid to those atoms.", "Electrons between the atoms, as in an electride, count as an atom's unless the density has a maximum there.", "The remaining notes are on the crystal's structure and ground state.", "r²SCAN puts the magnetic metals Cr, Fe and Co too low in energy beside many of their compounds, so one that has been made can seem unstable, most of all where that element is among its competing phases.", "r²SCAN can give a metal moments that are too large, or that the real one lacks, and can choose the wrong order."], "caution": "The crystal's structure or ground state is in some doubt; see the notes after the results.", "values": {"mean_charges_e": {"Co": 0.6, "Pd": -0.19, "Zn": 0.57}, "mean_basin_volumes_Å3": {"Co": 11.0, "Pd": 15.5, "Zn": 11.2}}, "structure": {"cell": {"a": 3.844, "c": 11.709}, "sites": [["Co", "1a", 0, 0, 0], ["Pd", "1c", 0.5, 0.5, 0], ["Pd", "2e", 0, 0.5, 0.5], ["Pd", "2h", 0.5, 0.5, 0.3313], ["Pd", "4i", 0, 0.5, 0.1641], ["Zn", "2g", 0, 0, 0.3343]], "relaxed_in": "r²SCAN", "starting_structure": "a calculated one from the Alexandria database"}, "ground_state": {"method": "r²SCAN", "program": "our DFT code", "energy_above_hull_meV_per_atom": 41, "magnetic_order": "antiferromagnetic", "kind_of_order_is_decided_in_this_method": false}, "notes_on_the_results": {"notes": ["The remaining notes are on the crystal's structure and ground state.", "The magnetic order is undecided, since the lowest states are too close to rank with confidence."]}, "run_times": {"this_property": ["Our DFT code, r²SCAN single point with Bader charges (24 atoms, 324 k-points, spin-polarised): 1.9 min on 16 vCPUs (Intel Xeon)."]}}